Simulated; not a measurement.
{"step": "(CH3)2NNH2* → CH3N(CH2)NH2* + H*", "covered_by": "Cl*, 9 in the cell, or 8.0 a nm²", "face": "Mo(110)", "about": "Part of a network of reactions for the thermal atomic layer deposition of Mo on itself. The slab was cut from the crystal at rev-vdW-DF2's lattice (a = 3.149 Å), and is 6.7 Å thick, with its lowest 50% of atoms held. In rev-vdW-DF2's tests of this slab with Cl, CO and an adatom, a finer k-mesh than the energies' moved an energy of adsorption by up to 0.03 eV (1.5%), a wider cell (where the site was the same) by 0.02 eV (0.8%), and more held layers by 0.02 eV (0.9%), where the percentages are of those energies' mean size. ", "method": "Plane-wave PAW DFT in our DFT code. rev-vdW-DF2 made the structures and vibrations, from starts that learned potentials proposed, and r²SCAN+rVV10, optB88-vdW and RPBE are single points on those structures. optB88-vdW is close kin to rev-vdW-DF2, so their agreement shows little. RPBE has no dispersion, so it binds large fragments too weakly, to the slab and to each other. A star marks what is adsorbed. Energies are electronic, with no zero-point energy unless they say so. PET-MAD ran with D3 dispersion. The slab is Mo64, with its lowest 32 atoms held, in a cell of 1.12 nm² by 27.5 Å, with a dipole correction. Its k-mesh is 2×2 shifted for structures and 3×3 for energies, which are extrapolated from a Gaussian smearing of 0.2 eV. Each energy had a search for lower electronic states. rev-vdW-DF2's also tested for a magnet, and the other methods have spin only where it found one. In a bond or a structure the slab's atoms are marked (s) and the layer's (l), and z is from the slab's highest atom under the layer alone. Atoms count as bonded within 1.22 times the sum of their covalent radii plus 0.1 Å, and hollows of different stacking aren't told apart. Wavenumbers are with the slab held still, so by the reduced mass the stretch of a bond to one of its atoms is too low, by up to about half where that atom is much the lighter. The layer is held still too, so the stretch of a heavy atom's bond to one of its light atoms can be several times too low. The layer's copies are spectators, and whatever the equation names is added to them. Every structure has that same count, which stay whole on the slab but are arranged anew, and its energy is taken against the layer alone, as its own search arranged it, which needn't be the lowest way. What is added can squeeze the spectators into the rest of a small cell, which can cost more than on a wide face at this coverage. Only a metal atom that is added, bare or in a complex, may bond to spectators, and not if one of its ligands is their like. Any other bond to one counts as another species, and so as another step. Whether such a layer would form, or last at a process's temperature, isn't tested here. Each reactant and product is at its lowest found, in a cell of its own with the whole layer.", "the_layer_alone_in_rev-vdW-DF2": {"copies_by_their_bonds": {"Cl to 3 Mo": 8, "Cl to 4 Mo": 1}}, "search": "The learned potential PET-MAD began 18 scans and 40 guesses with the bonds half made, tried tops in 112 further arrangements of the spectators, and refined the lowest. DFT tried 2 of its lowest paths, and a lower one may exist. Moves between sites, of the spectators too, are taken to be faster than the step.", "known_errors": ["Against 15 barriers of small molecules on Ru, Rh, Ir and NiAl, derived from measurements (three are those of functionals that match molecular beams, one of them RPBE), the mean absolute error was 0.41 eV (46% of the mean size) in rev-vdW-DF2, 0.50 (55%) in r²SCAN+rVV10, 0.35 (39%) in optB88-vdW and 0.16 (18%) in RPBE. On average rev-vdW-DF2 put the 7 from the gas 0.56 eV (77%) too low, the 5 splittings on the surface 0.29 eV (31%) too low and the 3 recombinations 0.28 eV (22%) too high. In rev-vdW-DF2, 29 differences between them of over 0.2 eV (0.87 on average) were 58% off, and 86% had the right sign. So rev-vdW-DF2 missed our pass mark (0.2 eV and 25%, with differences under 50% off and 85% right in sign). RPBE met it. Trends between faces are barely tested. No measured case had a halogen, a precursor or a large ligand, or was on Mo or a silicide.", "That check is of clean faces. Among spectators only two values were checked, water's binding among O on Ru and CO's barrier to burning among O on Rh (with 0.44 of a layer, against the measured 0.5), and the mean absolute error was 0.18 eV (20% of the mean size) in rev-vdW-DF2, 0.33 (37%) in r²SCAN+rVV10, 0.18 (21%) in optB88-vdW and 0.27 (30%) in RPBE. These are too few for a pass.", "A lower arrangement may exist. A fragment that is no step's reactant has seldom had such a start.", "Of 161 random states and tops on covered faces, a search twice as long from another seed found one lower by over 0.1 eV for 29 (18%), by 1.12 eV at most, and only a higher one for 25. It found one for 1 of the 2 that had none.", "In 14 random cases with no spin in the narrower cells, VASP's r²SCAN+rVV10 gave the saddles' heights over their two ends within 0.008 eV of this program's on average (1.0% of their mean size), and 0.04 eV at worst."], "outcome": "The top is a saddle that was converged on DFT's forces, with a negative curvature along its mode. DFT relaxations from its two sides gave the structures before and after it. Those could stop at 0.05 eV/Å, so either may be a shelf and no true minimum.", "top_above_the_reactants_eV": {"covered": {"rev-vdW-DF2": 1.02, "r²SCAN+rVV10": 1.03, "optB88-vdW": 1.12, "RPBE": 1.64, "range": "0.62 eV, 52% of their mean size (0.10 eV without RPBE)"}, "clean": {"rev-vdW-DF2": 0.5, "r²SCAN+rVV10": 0.52, "optB88-vdW": 0.58, "RPBE": 0.63}}, "top_above_the_free_molecule_eV": {"covered": {"rev-vdW-DF2": 0.56, "r²SCAN+rVV10": 0.56, "optB88-vdW": 0.56, "RPBE": 2.39, "range": "1.83 eV, 180% of their mean size (0.00 eV without RPBE)", "signs": "agree"}, "clean": {"rev-vdW-DF2": -1.28, "r²SCAN+rVV10": -1.46, "optB88-vdW": -1.22, "RPBE": 0.02}}, "rise_of_the_top_from_the_clean_face_eV": {"rev-vdW-DF2": 1.85, "r²SCAN+rVV10": 2.02, "optB88-vdW": 1.78, "RPBE": 2.37, "range": "0.59 eV, 29% of their mean size (0.24 eV without RPBE)", "signs": "agree"}, "rates": {"about": "By transition-state theory, at kT/h over the highest in free energy of the top and the two sides, with no tunnelling, diffusion or count of equivalent paths. Where two fragments meet, a constant is per site, and is to be multiplied by both coverages. The adsorbate's atoms vibrate harmonically on a rigid slab, with imaginary modes and those under 50 cm⁻¹ raised to that, which understates the entropy of what is loosely bound. They leave out the layer's own vibrations and the entropy of its arrangements. The products apart have no energy here, so no rise to them is counted.", "°C": [200, 300, 400], "forward": {"rev-vdW-DF2_zero_point_change_to_the_top_eV": -0.13, "rev-vdW-DF2_prefactor_over_the_top_at_300_°C_per_s": "2.7e+11", "log10_rate_constant_per_s": {"rev-vdW-DF2": [2.0, 3.6, 4.8], "r²SCAN+rVV10": [1.9, 3.5, 4.7], "optB88-vdW": [0.9, 2.7, 4.0], "RPBE": [-4.6, -1.8, 0.2], "range": [6.6, 5.4, 4.6], "range_without_RPBE": [1.1, 0.9, 0.8]}}, "from_the_gas": {"about": "Of an ideal gas that is trapped at every collision, and then either leaves or takes this step, on 15 sites a nm². It assumes a free way to where the path begins, which may be a ready hole in the layer, so the real chance may be orders of magnitude lower.", "collisions_per_site_and_s_at_10_Pa": [10000.0, 9500.0, 8700.0], "log10_chance_per_collision_if_the_way_in_is_free": {"rev-vdW-DF2": [-11.6, -10.6, -9.8], "r²SCAN+rVV10": [-11.6, -10.5, -9.8], "optB88-vdW": [-11.6, -10.6, -9.8], "RPBE": [-31.1, -26.7, -23.5], "range": [19.5, 16.2, 13.7], "range_without_RPBE": [0.0, 0.1, 0.0]}}}, "in_rev-vdW-DF2": {"apart": {"(CH3)2NNH2*": "N to 1 Mo", "H*": "H to 3 Mo"}, "along_the_path": {"before": {"eV_against_the_top_on_the_structures_mesh": -0.71, "parting_C6–H9_Å": 1.1, "bonded": "N to 1 Mo"}, "top": {"eV_against_the_top_on_the_structures_mesh": 0.0, "parting_C6–H9_Å": 1.49, "bonded": "N to 1 Mo (×2); C to 1 Mo; H to 2 Mo"}, "after": {"eV_against_the_top_on_the_structures_mesh": -0.54, "parting_C6–H9_Å": 2.25, "bonded": "N to 1 Mo (×2); C to 1 Mo; H to 3 Mo"}}, "at_the_top": {"bonds_to_the_slab_Å": {"N5–Mo(s)": [2.46], "C6–Mo(s)": [2.38], "H9–Mo(s)": [1.8, 2.04], "N10–Mo(s)": [2.26]}, "own_bonds_Å": {"C1–N5": 1.49, "N5–C6": 1.46, "N5–N10": 1.45}, "bader_charge_e": -0.19, "bader_charges_e": {"C1": 0.28, "N5": -0.68, "C6": 0.09, "N10": -0.74}, "work_function_eV": {"the_layer_alone": 4.59, "with_it": 4.04}, "wavenumbers_cm-1": "872i 159 173 220 227 266 305 341 415 450 523 563 608 806 818 961 989 1071 1102 1140 1183 1216 1292 1385 1408 1431 1442 1540 1735 2878 2928 3025 3037 3068 3169 3349", "to_the_nearest_spectators_Å": ["H12–Cl(l) 2.25", "H7–Cl(l) 2.65", "H9–Cl(l) 2.85"], "structure_Å": "C1 0.00 0.00 3.63; H2 0.05 1.08 3.79; H3 -1.01 -0.35 3.85; H4 0.72 -0.51 4.29; N5 0.33 -0.33 2.21; C6 0.31 -1.78 2.04; H7 -0.69 -2.15 2.29; H8 1.02 -2.27 2.74; H9 1.27 -2.24 1.01; N10 1.64 0.21 1.89; H11 1.68 1.16 2.29; H12 2.39 -0.34 2.34; Mo(s) -0.81 0.39 0.16; Mo(s) 0.04 -2.08 -0.30; Mo(s) 2.77 -2.08 -0.36; Mo(s) 1.79 0.43 -0.35; Cl(l) 4.01 -1.82 1.84; Cl(l) -0.78 -4.77 1.90; Cl(l) 2.47 -4.69 1.84"}}, "notes": ["In RPBE the reactant lies above the free molecule at this structure, so barriers and rates from that state mean little there."], "run_times": ["a search for a fragment's layers with the learned potential PET-MAD (80 atoms): 1,005 s on 16 vCPUs (AMD EPYC).", "anneals by molecular dynamics, and relaxations with a learned potential, and not DFT (73 atoms): 76 s on one shared H100.", "relaxations with a learned potential, and not DFT (73 atoms): 2 s on one shared H100.", "rev-vdW-DF2 relaxation of a slab in our DFT code, 5 runs (73 atoms): 45 to 209 s each on 16 vCPUs (AMD EPYC, Intel Xeon).", "rev-vdW-DF2 single point on a slab in our DFT code, with a search for lower electronic states, 4 runs (73 to 85 atoms): 24 to 1,189 s each on 16 vCPUs (AMD EPYC, Intel Xeon).", "a search for a fragment's poses with the learned potential PET-MAD (76 atoms): 251 s on 16 vCPUs (AMD EPYC).", "a search for a step's saddles with the learned potential PET-MAD, 2 runs (76 to 85 atoms): 519 to 1,250 s each on 16 vCPUs (AMD EPYC).", "a search for a fragment's poses among spectators with the learned potential PET-MAD (85 atoms): 343 s on 16 vCPUs (AMD EPYC).", "rev-vdW-DF2 search for a saddle and its ends in our DFT code, with the learned potential PET-MAD choosing the steps (85 atoms): 1,388 s on 16 vCPUs (AMD EPYC).", "r²SCAN+rVV10 single point on a slab in our DFT code, with a search for lower electronic states, 2 runs (73 to 85 atoms): 129 to 188 s each on 16 vCPUs (AMD EPYC).", "optB88-vdW single point on a slab in our DFT code, with a search for lower electronic states, 2 runs (73 to 85 atoms): 62 to 84 s each on 16 vCPUs (AMD EPYC).", "RPBE single point on a slab in our DFT code, with a search for lower electronic states, 2 runs (73 to 85 atoms): 37 to 53 s each on 16 vCPUs (AMD EPYC).", "rev-vdW-DF2 force constants of an adsorbate by finite differences in our DFT code, 2 runs (85 atoms): 705 to 1,338 s each on 16 vCPUs (AMD EPYC, Intel Xeon)."]}